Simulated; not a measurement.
{"material": "amorphous SiO₂/largely crystalline HfO₂ with an oxide layer of 50% Ac and 50% Ce, at 3.6×10¹⁴ cations/cm²", "family": "thinner and thicker dipole layers between amorphous silica and largely crystalline hafnia", "design": {"dopant": "Ce", "codopant": "Ac", "share": 50, "cations": 4}, "added_cations_1e14_per_cm2": {"Ac": 1.81, "Ce": 1.81}, "method": "Learned potentials made this structure. NEP89 quenched the two films, and PET-MAD relaxed them, and then, with every mass set to 25 u, melted the middle of the stack at 5000 K, held it at 3200 K for 4.5 ps, cooled it to 1400 K in 9 ps and then to 100 K, and relaxed it. r²SCAN at 500 eV (PAW, Γ point, dipole correction) then relaxed it for up to 12 steps, towards 0.12 eV/Å. Atoms tagged 0 stayed where the potentials put them, and those tagged 2 moved as one body. The undoped stacks' and crystalline oxides' values were calculated beforehand in the DFT code, with the same PAW files. A threshold shift is the vacuum step of a blank, which is the same stack with a layer of HfO₂, less this stack's. The blank's layer has as many cations as this one. What HSE06 adds to the blank is taken from a blank with eight. No cell was tested for whether bonds still join the silica to the hafnia.", "check_against_measurements": "At this dose the method failed its check. With La, Al and Y, mean shifts from the blank were 0.165 V off, where predicting no shift gives 0.166, though the three came out in the measured order. From the stack with no layer, which wasn't the check's zero, they were 0.05 V off. The measured values were interpolated or scaled from other doses, and the other elements and quantities are unchecked at this one. No measured shift was compared for Ac. No measured shift was compared for Ce.", "limits": "There is no silicon channel, gate metal or fixed charge, and the layer was put at the interface by hand. The potentials have no explicit long-range electrostatics. PET-MAD's energies favour large dipoles more than r²SCAN's do, so it probably exaggerates differences between layers. The slab's free faces can set its gap. The melt's height is fixed by an assumed volume for each oxide, which the added thickness mostly repeats.", "note": "This is one small glass. Its step scatters from glass to glass by 0.6 to 1.2 V, depending on the layer, so only the mean of many is a prediction. A state's shares are as the DFT code divides it among the atoms, and another division would give other shares.", "zero_of_the_shifts": "The blank only adds HfO₂ to HfO₂, which should shift nothing, yet its vacuum step lies 0.21 ± 0.05 V from that of the stack with no layer, for an unknown cause. So the zero of these shifts is unsure by about that much, and those from the blank were mostly more negative than the measured ones.", "threshold_shift_of_all_cells_V": {"mean": -0.385, "standard_error": 0.079, "cells": 124, "mean_from_the_stack_with_no_layer": -0.179}, "r2SCAN": {"vacuum_step_hafnia_less_silica_eV": -1.207, "slab_gap_eV": 1.265, "highest_filled_state_shares": {"O": 0.93, "Si": 0.0, "Hf": 0.05, "Ce": 0.0, "Ac": 0.02}, "lowest_empty_state_shares": {"O": 0.04, "Si": 0.0, "Hf": 0.0, "Ce": 0.96, "Ac": 0.0}, "threshold_shift_V": 0.522, "largest_force_left_eV_per_angstrom": 0.085, "dopants": {"Ac": {"effective_coordination_number": 5.75, "oxygen_bond_angstrom": 2.536, "share_of_its_oxygens_on_Si": 0.69, "share_of_its_oxygens_on_Hf": 0.62}, "Ce": {"effective_coordination_number": 5.2, "oxygen_bond_angstrom": 2.227, "share_of_its_oxygens_on_Si": 0.8, "share_of_its_oxygens_on_Hf": 0.2}}, "Si_O_Si_bridges": 38, "oxygens_on_one_Si": 20, "O_O_bonds": 0}, "structure_from_the_learned_potentials": {"cell_angstrom": [10.5, 10.5, 28.0], "elements": "O O O Si O Si Si Si O O O O O O Si O Si Si O O O O O O Si O Si O O Si Si Si O Si O O O Si Si O O O O O O O O Si O O O Si O Si O O O O O O Si O Si O Si O Si O Si O Si O O O O O O O Hf O O O O O O Hf Hf Hf O Hf O Hf O O Hf O O O O O O O O O O Hf O O Hf O O O O Hf O Hf Hf O O O O Hf O Hf O O Hf O O O Hf Hf O O Hf Hf Hf Hf O Hf Hf O O Hf O O O O Ce O Ac Ac O Ce O", "tags": "10100011111111100111100011000101010111110011101110101110000000100111000011211211212212221111122212121121122211221111222221211221111121222221222111111111111", "positions_angstrom": [[6.021, 9.718, 9.791], [4.009, 0.845, 5.694], [2.706, 0.208, 13.343], [4.506, 9.771, 5.809], [3.148, 3.468, 6.161], [2.521, 4.906, 6.758], [3.332, 4.897, 9.692], [9.081, 2.949, 9.198], [7.694, 9.674, 12.04], [9.948, 5.376, 13.106], [8.264, 3.285, 13.285], [4.431, 9.603, 16.537], [3.641, 6.285, 10.405], [4.803, 9.24, 13.959], [4.528, 2.948, 14.863], [4.399, 2.02, 8.054], [7.486, 9.611, 6.0], [4.167, 2.227, 9.63], [1.332, 5.995, 16.554], [2.589, 1.948, 9.915], [8.921, 8.654, 9.872], [7.993, 0.663, 5.859], [10.472, 0.589, 6.243], [8.596, 8.468, 5.586], [8.521, 8.406, 11.382], [7.924, 6.949, 11.733], [9.773, 7.464, 6.142], [3.448, 8.718, 5.098], [9.188, 4.302, 8.271], [6.493, 5.444, 15.081], [3.411, 1.947, 6.756], [9.102, 4.425, 14.066], [0.634, 7.739, 5.252], [1.444, 2.842, 10.61], [2.069, 1.305, 7.415], [3.74, 8.818, 10.466], [2.1, 5.403, 14.228], [8.817, 9.807, 13.344], [2.1, 6.662, 15.242], [7.898, 2.94, 10.268], [2.666, 6.396, 6.05], [0.243, 10.16, 8.639], [5.519, 7.503, 11.555], [1.921, 4.433, 10.415], [1.491, 2.435, 12.164], [9.349, 5.873, 6.069], [5.067, 1.505, 10.743], [2.39, 1.793, 13.344], [0.825, 7.816, 10.085], [8.902, 1.745, 8.137], [6.218, 0.966, 13.31], [9.834, 4.478, 6.783], [4.455, 3.793, 10.0], [6.487, 6.428, 12.306], [10.497, 2.722, 9.984], [1.863, 9.152, 6.938], [10.144, 7.732, 7.719], [6.03, 9.548, 5.227], [9.42, 3.087, 5.977], [0.948, 4.583, 6.932], [9.185, 1.55, 6.537], [3.348, 5.159, 8.115], [4.655, 7.527, 10.141], [7.209, 9.273, 7.563], [2.166, 7.961, 5.823], [6.196, 6.547, 13.916], [10.369, 8.599, 9.076], [6.216, 4.935, 11.863], [1.078, 0.036, 7.299], [4.611, 9.432, 7.406], [5.838, 8.989, 8.361], [5.655, 7.423, 8.75], [10.029, 3.661, 15.16], [7.905, 9.465, 14.636], [1.798, 4.42, 22.85], [8.609, 1.439, 18.284], [6.773, 10.302, 17.001], [4.237, 0.911, 22.9], [1.895, 2.403, 18.858], [1.048, 4.412, 19.22], [1.834, 2.673, 20.893], [6.157, 2.788, 17.316], [1.797, 0.92, 22.846], [7.05, 7.914, 22.851], [0.614, 0.921, 19.318], [5.675, 4.414, 21.377], [0.427, 4.416, 21.374], [8.343, 6.163, 22.474], [2.963, 0.532, 18.449], [7.467, 2.892, 18.827], [3.508, 7.343, 15.672], [4.414, 7.72, 17.54], [3.589, 3.802, 15.896], [4.24, 4.413, 22.901], [5.675, 0.912, 21.378], [9.488, 0.916, 22.902], [9.747, 0.518, 13.685], [1.836, 9.664, 20.892], [1.604, 10.007, 16.352], [9.491, 4.415, 22.9], [2.751, 8.179, 18.357], [8.221, 7.937, 18.61], [9.806, 2.668, 21.084], [1.015, 2.746, 17.142], [8.073, 5.233, 15.075], [8.341, 9.662, 22.476], [9.811, 9.668, 21.087], [4.558, 2.662, 21.087], [6.094, 10.309, 14.998], [5.887, 4.564, 19.274], [7.085, 6.165, 20.891], [9.809, 6.165, 21.081], [0.513, 7.823, 19.256], [1.42, 3.934, 15.624], [5.656, 7.622, 19.075], [1.665, 6.257, 18.739], [8.34, 2.665, 22.477], [4.56, 9.662, 21.084], [7.086, 9.659, 20.894], [7.05, 4.417, 22.847], [1.799, 7.913, 22.844], [4.804, 0.98, 17.722], [1.836, 6.161, 20.888], [7.982, 9.949, 18.556], [1.653, 2.143, 14.719], [4.56, 6.162, 21.084], [0.424, 0.918, 21.377], [6.024, 0.906, 19.272], [3.806, 2.799, 18.384], [8.402, 4.618, 18.554], [1.266, 9.658, 18.461], [4.79, 4.306, 17.62], [9.491, 7.913, 22.897], [9.827, 9.786, 17.709], [0.427, 7.914, 21.372], [5.678, 7.912, 21.377], [3.091, 6.162, 22.473], [3.09, 2.664, 22.476], [4.24, 7.912, 22.901], [7.325, 6.269, 18.842], [3.091, 9.661, 22.475], [7.083, 2.663, 20.894], [7.047, 0.913, 22.847], [2.918, 9.413, 14.974], [5.777, 3.994, 14.652], [3.817, 2.673, 13.419], [1.562, 7.938, 14.348], [5.995, 5.907, 16.612], [5.123, 10.005, 11.737], [9.714, 8.586, 12.547], [10.041, 1.029, 16.0], [1.044, 6.706, 12.103], [3.582, 5.832, 18.111], [6.674, 2.863, 12.003], [4.8, 1.487, 15.568]]}, "structure_after_r2SCAN": {"cell_angstrom": [10.5, 10.5, 28.0], "elements": "O O O Si O Si Si Si O O O O O O Si O Si Si O O O O O O Si O Si O O Si Si Si O Si O O O Si Si O O O O O O O O Si O O O Si O Si O O O O O O Si O Si O Si O Si O Si O Si O O O O O O O Hf O O O O O O Hf Hf Hf O Hf O Hf O O Hf O O O O O O O O O O Hf O O Hf O O O O Hf O Hf Hf O O O O Hf O Hf O O Hf O O O Hf Hf O O Hf Hf Hf Hf O Hf Hf O O Hf O O O O Ce O Ac Ac O Ce O", "tags": "10100011111111100111100011000101010111110011101110101110000000100111000011211211212212221111122212121121122211221111222221211221111121222221222111111111111", "positions_angstrom": [[6.015, 9.747, 9.768], [4.009, 0.845, 5.694], [3.129, 0.486, 13.294], [4.506, 9.771, 5.809], [3.148, 3.468, 6.161], [2.521, 4.906, 6.758], [3.406, 4.932, 9.686], [9.144, 2.948, 9.194], [7.868, 9.722, 12.05], [10.382, 5.551, 12.899], [8.554, 3.566, 13.099], [4.882, 9.935, 16.489], [3.771, 6.295, 10.436], [5.156, 9.452, 13.94], [4.882, 3.258, 14.839], [4.399, 2.02, 8.054], [7.486, 9.611, 6.0], [4.217, 2.258, 9.635], [1.734, 6.323, 16.518], [2.634, 2.002, 9.91], [9.002, 8.654, 9.887], [7.993, 0.663, 5.859], [10.472, 0.589, 6.243], [8.596, 8.468, 5.586], [8.706, 8.441, 11.423], [8.118, 6.987, 11.774], [9.773, 7.464, 6.142], [3.448, 8.718, 5.098], [9.188, 4.302, 8.271], [6.904, 5.682, 15.008], [3.411, 1.947, 6.756], [9.477, 4.663, 13.852], [0.634, 7.739, 5.252], [1.518, 2.931, 10.62], [2.069, 1.305, 7.415], [3.796, 8.816, 10.642], [2.512, 5.74, 14.188], [9.047, 9.926, 13.31], [2.498, 6.989, 15.209], [7.938, 2.953, 10.235], [2.666, 6.396, 6.05], [0.243, 10.16, 8.639], [5.707, 7.608, 11.525], [1.98, 4.508, 10.371], [1.743, 2.622, 12.191], [9.349, 5.873, 6.069], [5.133, 1.566, 10.76], [2.767, 2.065, 13.312], [0.966, 7.863, 9.973], [8.902, 1.745, 8.137], [6.535, 1.149, 13.275], [9.834, 4.478, 6.783], [4.526, 3.825, 9.977], [6.654, 6.529, 12.283], [10.553, 2.744, 10.021], [1.863, 9.152, 6.938], [10.144, 7.732, 7.719], [6.03, 9.548, 5.227], [9.42, 3.087, 5.977], [0.948, 4.583, 6.932], [9.185, 1.55, 6.537], [3.348, 5.159, 8.115], [4.741, 7.575, 10.195], [7.209, 9.273, 7.563], [2.166, 7.961, 5.823], [6.405, 6.734, 13.882], [10.414, 8.602, 9.054], [6.276, 5.061, 11.842], [1.078, 0.036, 7.299], [4.611, 9.432, 7.406], [5.838, 8.989, 8.361], [5.655, 7.423, 8.75], [10.409, 3.904, 14.965], [8.169, 9.579, 14.626], [2.33, 4.84, 22.783], [9.06, 1.84, 18.208], [7.219, 10.724, 16.938], [4.769, 1.331, 22.833], [2.341, 2.82, 18.777], [1.511, 4.818, 19.179], [2.365, 3.094, 20.827], [6.6, 3.16, 17.252], [2.329, 1.34, 22.78], [7.582, 8.335, 22.784], [1.093, 1.34, 19.257], [6.207, 4.834, 21.31], [0.958, 4.837, 21.308], [8.875, 6.584, 22.408], [3.418, 0.935, 18.359], [7.932, 3.297, 18.749], [3.887, 7.685, 15.679], [4.845, 8.088, 17.517], [3.973, 4.149, 15.853], [4.772, 4.833, 22.834], [6.206, 1.333, 21.311], [10.02, 1.336, 22.836], [9.94, 0.682, 13.606], [2.367, 10.085, 20.826], [2.017, 10.365, 16.326], [10.022, 4.835, 22.834], [3.215, 8.576, 18.339], [8.665, 8.342, 18.514], [10.338, 3.088, 21.018], [1.398, 3.169, 17.092], [8.482, 5.534, 14.853], [8.873, 10.083, 22.409], [10.343, 10.088, 21.02], [5.09, 3.083, 21.02], [6.454, 10.548, 14.989], [6.367, 4.964, 19.201], [7.617, 6.586, 20.825], [10.341, 6.586, 21.014], [0.985, 8.226, 19.197], [1.774, 4.262, 15.522], [6.135, 8.024, 19.009], [2.117, 6.651, 18.669], [8.872, 3.085, 22.411], [5.092, 10.082, 21.018], [7.618, 10.08, 20.827], [7.581, 4.837, 22.781], [2.331, 8.334, 22.777], [5.264, 1.374, 17.674], [2.368, 6.582, 20.822], [8.416, 10.351, 18.52], [2.091, 2.413, 14.719], [5.092, 6.583, 21.018], [0.956, 1.339, 21.31], [6.517, 1.308, 19.215], [4.27, 3.186, 18.349], [8.872, 5.012, 18.455], [1.716, 10.065, 18.408], [5.238, 4.684, 17.562], [10.023, 8.333, 22.83], [10.264, 10.187, 17.698], [0.958, 8.334, 21.306], [6.21, 8.332, 21.311], [3.622, 6.582, 22.406], [3.622, 3.085, 22.409], [4.772, 8.332, 22.834], [7.807, 6.663, 18.759], [3.623, 10.082, 22.408], [7.615, 3.084, 20.828], [7.578, 1.334, 22.781], [3.292, 9.72, 14.975], [6.2, 4.209, 14.634], [4.189, 2.973, 13.372], [1.952, 8.272, 14.336], [6.478, 6.183, 16.536], [5.302, 10.103, 11.768], [9.932, 8.697, 12.528], [10.396, 1.366, 15.915], [1.486, 7.0, 12.04], [4.033, 6.205, 18.068], [6.836, 3.011, 12.018], [5.175, 1.802, 15.53]]}, "run_times": ["melt and quench of 2 cells with the learned potential PET-MAD, 64 runs (155 atoms): 1,849 to 4,348 s each on 4 vCPUs (AMD EPYC, Intel Xeon).", "r²SCAN relaxation, 128 runs (155 atoms): 403 to 8,822 s each on 16 vCPUs (AMD EPYC, Intel Xeon).", "HSE06 single point, 4 runs (155 atoms): 722 to 1,228 s each on 16 vCPUs (AMD EPYC, Intel Xeon)."]}